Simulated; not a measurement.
{"material": "amorphous SiO₂/largely crystalline HfO₂ with an oxide layer of 50% Sc and 50% Zr", "family": "dipole layers between amorphous silica and largely crystalline hafnia", "design": {"dopant": "Sc", "codopant": "Zr", "share": 50}, "added_cations_1e14_per_cm2": {"Sc": 3.63, "Zr": 3.63}, "method": "Learned potentials made this structure. NEP89 quenched the two films, and PET-MAD relaxed them, and then, with every mass set to 25 u, melted the middle of the stack at 5000 K, held it at 3200 K for 4.5 ps, cooled it to 1400 K in 9 ps and then to 100 K, and relaxed it. r²SCAN at 500 eV (PAW, Γ point, dipole correction) then relaxed it for up to 12 steps, towards 0.12 eV/Å. Atoms tagged 0 stayed where the potentials put them, and those tagged 2 moved as one body. The undoped stacks' and crystalline oxides' values were calculated beforehand in the DFT code, with the same PAW files. A threshold shift is the vacuum step of a blank, which is the same stack with a layer of HfO₂, less this stack's.", "check_against_measurements": "This method missed its check: for six elements, differences between mean shifts were 0.32 V off, where 0.25 was allowed and predicting no change gives 0.44. That supports a large change's direction, and not its size. The other quantities are unchecked. Measured with Sc alone, in other stacks: −0.05 V for a whole film of its oxide, with fixed charge taken out (Adachi et al., ECS Transactions 11(4), 157, 2007). No measured shift was compared for Zr.", "limits": "There is no silicon channel, gate metal or fixed charge, and the layer was put at the interface by hand. The potentials have no explicit long-range electrostatics. PET-MAD's energies favour large dipoles more than r²SCAN's do, so it probably exaggerates differences between layers. The slab's free faces can set its gap. The melt's height is fixed by an assumed volume for each oxide, which the added thickness mostly repeats.", "note": "This is one small glass. Its step scatters from glass to glass by 0.6 to 1.2 V, depending on the layer, so only the mean of many is a prediction. A state's shares are as the DFT code divides it among the atoms, and another division would give other shares.", "zero_of_the_shifts": "The blank only adds HfO₂ to HfO₂, which should shift nothing, yet its vacuum step lies 0.26 ± 0.05 V from that of the stack with no layer, for an unknown cause. So the zero of these shifts is unsure by about that much, and those from the blank were mostly more negative than the measured ones. This layer's mean shift is negative from the blank and positive from the stack with no layer, so the calculation doesn't show which way it moves a threshold.", "threshold_shift_of_all_cells_V": {"mean": -0.01, "standard_error": 0.059, "cells": 127, "mean_from_the_stack_with_no_layer": 0.251}, "r2SCAN": {"vacuum_step_hafnia_less_silica_eV": -1.55, "slab_gap_eV": 4.551, "highest_filled_state_shares": {"O": 0.95, "Si": 0.0, "Hf": 0.04, "Sc": 0.0, "Zr": 0.0}, "lowest_empty_state_shares": {"O": 0.4, "Si": 0.0, "Hf": 0.57, "Sc": 0.02, "Zr": 0.01}, "threshold_shift_V": 0.122, "largest_force_left_eV_per_angstrom": 0.077, "dopants": {"Sc": {"effective_coordination_number": 4.61, "oxygen_bond_angstrom": 2.045, "share_of_its_oxygens_on_Si": 0.44, "share_of_its_oxygens_on_Hf": 0.44}, "Zr": {"effective_coordination_number": 5.27, "oxygen_bond_angstrom": 2.069, "share_of_its_oxygens_on_Si": 0.58, "share_of_its_oxygens_on_Hf": 0.26}}, "Si_O_Si_bridges": 40, "oxygens_on_one_Si": 16, "O_O_bonds": 0}, "structure_from_the_learned_potentials": {"cell_angstrom": [10.5, 10.5, 29.0], "elements": "O Si Si Si O O O Si O O O Si Si O Si O Si Si Si O Si O O Si O O O Si Si O O O O O Si O O Si O O Si O O O O Si O O Si O O O O Si O Si O O O Si Si O O Si O O O O O O O O O O O O O O O Hf O O O Hf O O O Hf O O Hf O Hf O O O O Hf O O O Hf O O Hf O O Hf Hf Hf O O O Hf O Hf O O O O O Hf Hf Hf Hf O O O Hf Hf O O Hf O O O Hf Hf Hf O Hf O O O Sc O O Sc O O O O Zr O O O O O O Sc O Zr Zr Zr O Sc", "tags": "0011110000011011100100011010011000111010011111001101010011111000110111101221211111121212122121112112222112212112212122121212211112221222112122211111111111111111111111", "positions_angstrom": [[3.377, 3.662, 5.896], [4.443, 4.417, 6.88], [6.906, 6.319, 9.113], [3.529, 2.391, 11.579], [8.469, 5.851, 12.982], [10.198, 5.738, 11.013], [4.053, 10.207, 8.345], [3.452, 9.07, 7.342], [10.32, 10.194, 5.71], [0.429, 7.787, 6.993], [9.6, 4.135, 7.208], [4.264, 8.819, 12.148], [4.684, 10.429, 9.827], [0.727, 4.237, 5.253], [1.894, 4.582, 14.913], [3.955, 1.223, 10.502], [0.72, 6.976, 11.162], [1.226, 7.245, 8.342], [0.24, 4.218, 8.326], [9.9, 1.944, 15.115], [5.361, 7.169, 6.825], [0.87, 9.965, 8.165], [9.397, 2.346, 5.219], [8.628, 5.782, 11.335], [0.492, 1.114, 10.241], [4.699, 8.564, 6.438], [8.189, 1.791, 10.717], [9.644, 3.925, 5.621], [10.428, 0.563, 8.84], [2.148, 6.456, 11.629], [9.007, 10.317, 9.331], [4.219, 6.012, 6.758], [7.773, 5.666, 7.852], [6.551, 6.678, 5.833], [0.445, 2.061, 13.827], [6.097, 2.91, 9.96], [10.475, 3.55, 9.784], [0.819, 9.331, 6.665], [4.052, 2.065, 13.04], [2.749, 7.837, 8.18], [1.814, 3.294, 6.099], [7.871, 6.851, 10.325], [1.935, 2.685, 11.553], [2.779, 8.973, 12.824], [6.866, 3.179, 12.66], [10.241, 0.937, 16.411], [6.019, 4.172, 6.488], [0.948, 5.666, 8.438], [7.862, 0.225, 10.418], [6.328, 0.017, 9.893], [9.992, 1.498, 7.587], [10.447, 7.86, 12.275], [1.41, 1.772, 5.689], [4.964, 4.06, 9.779], [2.364, 9.515, 6.214], [7.235, 5.285, 6.343], [4.756, 7.338, 12.599], [1.199, 0.185, 16.276], [0.73, 7.812, 9.778], [0.456, 2.568, 10.978], [7.258, 3.045, 11.085], [4.112, 3.984, 8.405], [5.928, 7.349, 8.353], [10.37, 1.303, 6.005], [5.788, 5.423, 9.855], [10.133, 2.633, 12.474], [1.483, 3.366, 7.697], [8.138, 10.063, 11.9], [4.226, 9.061, 10.566], [8.12, 4.362, 10.793], [4.024, 3.868, 11.058], [8.346, 4.826, 5.226], [8.58, 8.705, 13.998], [3.386, 5.332, 21.963], [10.385, 0.081, 21.96], [3.942, 4.38, 18.492], [6.885, 7.86, 21.773], [5.1, 6.092, 16.231], [4.875, 2.516, 16.234], [3.268, 8.154, 19.666], [5.017, 6.915, 20.152], [1.643, 1.425, 20.103], [1.779, 4.665, 16.517], [10.386, 3.858, 23.349], [6.3, 8.879, 15.563], [8.634, 2.565, 23.72], [8.755, 1.466, 20.121], [1.635, 1.195, 22.243], [0.906, 0.54, 13.498], [5.135, 7.817, 23.728], [3.386, 3.857, 23.346], [6.577, 0.419, 17.945], [5.137, 1.194, 22.243], [1.572, 3.937, 19.548], [1.745, 6.67, 20.113], [6.601, 3.26, 18.385], [3.384, 2.606, 21.76], [10.308, 7.717, 19.629], [5.001, 1.555, 20.098], [1.639, 5.005, 23.78], [3.385, 0.079, 21.957], [8.636, 6.45, 22.26], [1.635, 2.564, 23.714], [7.114, 5.756, 18.054], [2.101, 5.46, 18.286], [8.636, 10.261, 23.777], [10.386, 5.334, 21.967], [6.902, 7.18, 19.497], [10.385, 9.114, 23.356], [7.756, 9.051, 17.041], [3.708, 9.789, 18.58], [5.136, 2.563, 23.715], [10.378, 2.61, 21.762], [5.586, 4.341, 17.034], [5.136, 5.004, 23.778], [8.996, 5.506, 17.383], [10.377, 7.861, 21.774], [8.633, 7.818, 23.735], [0.176, 6.443, 18.088], [6.884, 2.608, 21.76], [9.297, 5.061, 15.455], [8.635, 1.198, 22.246], [6.888, 1.742, 19.436], [5.138, 6.446, 22.256], [6.887, 3.857, 23.348], [1.292, 9.089, 19.396], [6.054, 8.266, 18.039], [9.44, 3.955, 18.505], [4.69, 0.754, 17.231], [3.386, 9.113, 23.352], [6.888, 5.333, 21.965], [1.637, 10.26, 23.774], [10.38, 2.664, 19.59], [5.134, 10.26, 23.775], [1.633, 7.818, 23.727], [8.637, 5.006, 23.781], [4.626, 7.908, 16.497], [3.305, 2.805, 19.653], [6.886, 9.112, 23.354], [3.223, 7.158, 17.939], [1.636, 6.447, 22.257], [6.886, 0.08, 21.96], [3.383, 7.858, 21.772], [8.556, 8.577, 18.896], [9.951, 9.595, 12.884], [8.723, 6.452, 20.194], [3.102, 7.755, 15.114], [1.787, 0.245, 18.383], [3.391, 4.844, 14.313], [5.238, 9.924, 12.772], [6.703, 4.047, 15.276], [1.055, 5.836, 14.232], [2.202, 9.603, 14.707], [0.53, 8.568, 14.658], [3.896, 10.058, 15.896], [0.046, 1.529, 17.908], [6.837, 1.116, 14.491], [3.122, 1.733, 18.007], [9.004, 10.443, 16.472], [5.51, 2.564, 14.252], [1.516, 3.104, 14.368], [9.715, 7.006, 14.497], [6.877, 9.847, 13.804], [3.078, 6.593, 13.388], [8.79, 7.423, 16.338], [8.183, 4.054, 14.085]]}, "structure_after_r2SCAN": {"cell_angstrom": [10.5, 10.5, 29.0], "elements": "O Si Si Si O O O Si O O O Si Si O Si O Si Si Si O Si O O Si O O O Si Si O O O O O Si O O Si O O Si O O O O Si O O Si O O O O Si O Si O O O Si Si O O Si O O O O O O O O O O O O O O O Hf O O O Hf O O O Hf O O Hf O Hf O O O O Hf O O O Hf O O Hf O O Hf Hf Hf O O O Hf O Hf O O O O O Hf Hf Hf Hf O O O Hf Hf O O Hf O O O Hf Hf Hf O Hf O O O Sc O O Sc O O O O Zr O O O O O O Sc O Zr Zr Zr O Sc", "tags": "0011110000011011100100011010011000111010011111001101010011111000110111101221211111121212122121112112222112212112212122121212211112221222112122211111111111111111111111", "positions_angstrom": [[3.377, 3.662, 5.896], [4.443, 4.417, 6.88], [6.902, 6.316, 9.103], [3.526, 2.377, 11.553], [8.459, 5.844, 12.927], [10.193, 5.709, 10.962], [4.053, 10.207, 8.345], [3.452, 9.07, 7.342], [10.32, 10.194, 5.71], [0.429, 7.787, 6.993], [9.6, 4.135, 7.208], [4.247, 8.813, 12.093], [4.695, 10.425, 9.806], [0.727, 4.237, 5.253], [1.852, 4.567, 14.822], [3.966, 1.214, 10.484], [0.709, 6.949, 11.123], [1.226, 7.245, 8.342], [0.24, 4.218, 8.326], [9.847, 1.94, 15.006], [5.361, 7.169, 6.825], [0.87, 9.965, 8.165], [9.397, 2.346, 5.219], [8.625, 5.771, 11.29], [0.479, 1.093, 10.25], [4.699, 8.564, 6.438], [8.198, 1.782, 10.646], [9.644, 3.925, 5.621], [10.428, 0.563, 8.84], [2.146, 6.429, 11.557], [9.012, 10.293, 9.291], [4.219, 6.012, 6.758], [7.773, 5.666, 7.852], [6.551, 6.678, 5.833], [0.411, 2.053, 13.742], [6.102, 2.907, 9.903], [10.452, 3.528, 9.757], [0.819, 9.331, 6.665], [4.001, 2.025, 13.022], [2.749, 7.837, 8.18], [1.814, 3.294, 6.099], [7.872, 6.854, 10.305], [1.938, 2.694, 11.492], [2.742, 8.967, 12.714], [6.873, 3.131, 12.597], [10.205, 0.939, 16.294], [6.019, 4.172, 6.488], [0.948, 5.666, 8.438], [7.863, 0.218, 10.356], [6.335, 0.019, 9.835], [9.992, 1.498, 7.587], [10.427, 7.808, 12.247], [1.41, 1.772, 5.689], [4.97, 4.058, 9.77], [2.364, 9.515, 6.214], [7.235, 5.285, 6.343], [4.756, 7.343, 12.56], [1.168, 0.204, 16.152], [0.703, 7.82, 9.762], [0.453, 2.566, 10.944], [7.265, 3.028, 11.024], [4.112, 3.984, 8.405], [5.928, 7.349, 8.353], [10.37, 1.303, 6.005], [5.788, 5.424, 9.859], [10.115, 2.652, 12.408], [1.483, 3.366, 7.697], [8.126, 10.055, 11.834], [4.262, 9.037, 10.514], [8.113, 4.356, 10.75], [4.061, 3.852, 11.07], [8.346, 4.826, 5.226], [8.575, 8.697, 13.911], [3.327, 5.389, 21.815], [10.326, 0.138, 21.812], [3.898, 4.401, 18.356], [6.826, 7.916, 21.624], [5.072, 6.088, 16.08], [4.841, 2.523, 16.129], [3.21, 8.177, 19.522], [4.958, 6.942, 20.012], [1.596, 1.456, 19.955], [1.723, 4.653, 16.418], [10.327, 3.915, 23.2], [6.273, 8.842, 15.432], [8.575, 2.621, 23.572], [8.708, 1.503, 19.981], [1.576, 1.252, 22.094], [0.874, 0.543, 13.39], [5.076, 7.874, 23.58], [3.327, 3.914, 23.197], [6.542, 0.414, 17.81], [5.078, 1.251, 22.094], [1.527, 3.965, 19.415], [1.692, 6.706, 19.974], [6.583, 3.251, 18.244], [3.325, 2.663, 21.611], [10.252, 7.752, 19.481], [4.946, 1.592, 19.947], [1.58, 5.062, 23.631], [3.326, 0.136, 21.808], [8.576, 6.507, 22.111], [1.576, 2.621, 23.565], [7.044, 5.755, 17.936], [2.044, 5.486, 18.162], [8.577, 10.318, 23.628], [10.327, 5.391, 21.819], [6.841, 7.189, 19.362], [10.326, 9.171, 23.207], [7.709, 9.062, 16.918], [3.661, 9.812, 18.454], [5.077, 2.62, 23.566], [10.319, 2.666, 21.613], [5.537, 4.346, 16.922], [5.077, 5.06, 23.63], [8.94, 5.529, 17.27], [10.318, 7.918, 21.625], [8.574, 7.875, 23.586], [0.129, 6.469, 17.954], [6.825, 2.664, 21.612], [9.296, 5.052, 15.367], [8.576, 1.254, 22.097], [6.842, 1.742, 19.299], [5.079, 6.503, 22.108], [6.828, 3.913, 23.199], [1.239, 9.112, 19.243], [6.005, 8.276, 17.911], [9.394, 3.987, 18.389], [4.648, 0.757, 17.108], [3.327, 9.17, 23.203], [6.829, 5.39, 21.816], [1.578, 10.316, 23.625], [10.336, 2.695, 19.451], [5.076, 10.316, 23.626], [1.574, 7.875, 23.578], [8.578, 5.062, 23.632], [4.606, 7.894, 16.365], [3.255, 2.825, 19.5], [6.827, 9.169, 23.206], [3.192, 7.163, 17.812], [1.577, 6.504, 22.108], [6.828, 0.136, 21.812], [3.324, 7.914, 21.623], [8.502, 8.603, 18.767], [9.943, 9.578, 12.793], [8.677, 6.483, 20.045], [3.073, 7.755, 15.005], [1.743, 0.272, 18.247], [3.359, 4.809, 14.24], [5.197, 9.938, 12.722], [6.684, 4.039, 15.186], [1.04, 5.826, 14.133], [2.186, 9.604, 14.598], [0.515, 8.58, 14.575], [3.874, 10.076, 15.765], [0.002, 1.556, 17.774], [6.804, 1.075, 14.457], [3.077, 1.756, 17.856], [8.984, 10.431, 16.355], [5.508, 2.541, 14.175], [1.475, 3.089, 14.29], [9.715, 7.004, 14.408], [6.864, 9.831, 13.707], [3.088, 6.551, 13.309], [8.746, 7.427, 16.23], [8.176, 4.046, 14.018]]}, "run_times": ["melt and quench of 2 cells with the learned potential PET-MAD, 64 runs (166 atoms): 2,042 to 5,586 s each on 4 vCPUs (AMD EPYC, Intel Xeon).", "r²SCAN relaxation, 128 runs (166 atoms): 121 to 901 s each on 16 vCPUs (AMD EPYC, Intel Xeon).", "HSE06 single point, 4 runs (166 atoms): 577 to 1,641 s each on 16 vCPUs (AMD EPYC, Intel Xeon)."]}